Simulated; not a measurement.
{"kind": "the pinning of a ferroelectric domain wall by a point defect", "material": "HfO₂", "phase": "the polar orthorhombic phase (Pca2₁), with its long axis a, its polar and spacer layers of oxygen stacked along b, and its polar axis c. Its non-polar parent is taken as the cubic fluorite", "condition": "on its own relaxed lattice", "wall": "180° wall on (100), with the tetragonal pattern reversed and the polar layers in register", "domains": "B is A under the operation (a,b,−c) about a cation's site of the cubic fluorite. The tetragonal pattern is the oxygen columns' alternating shift along a.", "route": "As the wall moves, the threefold oxygens pass through the cations' plane, into the next tetrahedron along c.", "defect": "a vacancy of O, with a charge of +2", "site": "at (0.25, 0.25, 0.25) of the non-polar parent's cell. The oxygen's site has 4 cation neighbours in A and 4 in B", "method": "Plane-wave PAW DFT at 0 K, with no applied field and no zero-point energy, in our DFT code, whose builds are named with the runs below. The main method is r²SCAN+rVV10, on whose forces the structures were relaxed. The periodic cell has 192 sites and two walls, and is 42 Å long. Its vectors are held at the clean cell's, midway through a step. The defect repeats every 7.1 Å along the wall, one to 51 Å², and every energy is for that area. A uniform background balances its charge, with no correction. Its images make a charged sheet, whose field can attract a wall that is more polarisable than a domain. One wall was put at 6 places, 2.6 Å apart. At each, the defect began on its own site, wherever the switching had carried that, and its diffusion wasn't searched. Deep in a domain the defect lies 11.8 Å or more from either wall. Each time DFT relaxed it, the learned potential PET-MAD then relaxed 11 shaken copies, and DFT tried the lowest other forms that it found, and those from the wall's other places, if any. PET-MAD also relaxed up to 21 starts each time with one nearby oxygen moved by about 1 Å. DFT tried up to three low forms from those, and any like forms from the other places, short of a hop, which lowered none of the structures. A wall's stated distance leaves out any slide or lean of under a fifth of a step. At its lowest place, the host's moves and any empty site count from a clean cell whose wall lies only about there, which can shift them by 0.1 Å or more. A climbing elastic band joins each place to the next. It began on the clean wall's path, and on another too where PET-MAD found a lower one from other orders of the moving rows. The values in r²SCAN, PBEsol, LDA and HSE06 are single points on the main method's structures, stretched to each one's own lattice, which tend to agree better than separate relaxations would. Our DFT code's energies are on a shifted 2×2×1 k-mesh, at a cutoff of 540 eV (510 in HSE06). Its search for lower electronic states was on for each of those points, which were closed shells, without spin.", "numerical_checks": "For 55 cases in AlN, GaN and ZnO, a cell of 1.5 or 2 times the area, with longer columns, changed 54 bindings by 0.012 eV on average (7% of their mean size, and 0.15 eV at most, though some under 0.04 eV rose by half or more), and one by 0.22 eV, or 46% (GaN's N vacancy with a charge of +3, which took another form in the wider cell). But the barrier through the defect, less the clean wall's, fell in 46 of the 47 that have one, on average by about 100% of its mean size, and in nine enough to change its sign. For three defects in PbTiO₃, at 2.25 times the area, those two changes were 27% and 87%. For six at HfO₂'s Pbca wall, at twice the area, they were 7% and 104%, and for a charged vacancy the second changed sign. At another of HfO₂'s (010) walls three bindings fell by 8 to 38%, most for a charged vacancy that had held the wall partway through a step. So barriers, and such bindings, hold only for the cell that is named. Other walls of fluorites, and the niobates, hadn't been compared so. In 16 cases VASP's bindings on the same structures differed by 4% on average. Three times as many shaken copies changed none of 15 defects in AlN, HfO₂ and PbTiO₃ by over 1 meV, but shakes can miss a lower form altogether. Only fluorites can have had such starts, and the method says if they did. ", "series": ["The 180° wall on (100), with the tetragonal pattern reversed and the polar layers in register, moving so that the threefold oxygens pass through the cations' plane, into the next tetrahedron along c, in HfO₂, on its own relaxed lattice, with a defect at (0.25, 0.25, 0.25) of the non-polar parent's cell, in a supercell of 192 sites, changing the defect", "The 180° wall on (100), with the tetragonal pattern reversed and the polar layers in register, moving so that the threefold oxygens pass through the cations' plane, into the next tetrahedron along c, with a vacancy of O, with a charge of +2, at (0.25, 0.25, 0.25) of the non-polar parent's cell, in a supercell of 192 sites, changing the crystal"], "lab_check": "No measured wall energy, barrier or binding energy was found for HfO₂ or ZrO₂, so these values are unchecked. Of the first twelve 180° walls calculated in Hf₀.₅Zr₀.₅O₂, the main method's lowest is the one that is locally Pbca, which is the one that has been imaged (PMC8814215). That is a weak test, since earlier calculations agree. A preprint's line scans find more La at two of HfO₂'s walls than in the domains (arXiv:2603.15041), and our mark, set beforehand, was that La paired with a vacancy binds by over 0.05 eV at more than half of the walls. It does so at four of the six that were calculated, one of them by only 0.07 eV, and the other two give no binding, since the vacancy hops. That too is weak, as it tests only a sign, and our rule for telling a hop was settled after those runs.", "doubts": ["Some of these results are doubtful; see the notes after them."], "frame": "The wall lies in the xy plane, with the domain A above it and B below, and a step moves it upwards, so that B grows. From the non-polar parent, A's cations are shifted against its anions towards +x, and B's towards −x, and at a 90° wall both towards +z as well. A row is a line of atoms along x.", "meanings": "The binding energy is how far the lowest of the wall's places lies below the defect deep in the domain that it prefers. It's about zero or negative for a defect that repels the wall. It's counted from the named site, and another may be far lower even in a domain. The highest climb is the largest rise from any place to a later one as the wall passes, where steps beyond those calculated are taken to have the clean barrier.", "binding_energy_eV": {"r²SCAN+rVV10": 0.335, "r²SCAN": 0.418, "PBEsol": 0.34, "LDA": 0.299, "HSE06": 0.504}, "energy_deep_in_B_less_that_deep_in_A_eV": {"r²SCAN+rVV10": 0.003, "r²SCAN": 0.006, "PBEsol": 0.005, "LDA": 0.002, "HSE06": 0.008}, "clean_wall's_barrier_eV": {"r²SCAN+rVV10": 0.097, "r²SCAN": 0.09, "PBEsol": 0.103, "LDA": 0.124, "HSE06": 0.097}, "highest_climb_to_pass_the_defect_upwards_and_downwards_eV": {"r²SCAN+rVV10": [0.435, 0.432], "r²SCAN": [0.514, 0.508], "PBEsol": [0.448, 0.443], "LDA": [0.425, 0.423], "HSE06": [0.61, 0.602]}, "as_the_wall_passes": {"energies_eV": {"r²SCAN+rVV10": [0.0, -0.036, 0.011, -0.335, -0.23, -0.286, 0.057, -0.335, 0.012, -0.036, 0.086, 0.005, 0.003], "r²SCAN": [0.0, -0.044, -0.02, -0.387, -0.31, -0.418, -0.02, -0.386, -0.02, -0.043, 0.073, 0.005, 0.006], "PBEsol": [0.0, -0.028, 0.016, -0.34, -0.238, -0.309, 0.036, -0.34, 0.015, -0.028, 0.092, 0.012, 0.005], "LDA": [0.0, -0.014, 0.06, -0.299, -0.167, -0.192, 0.108, -0.299, 0.06, -0.015, 0.118, 0.015, 0.002], "HSE06": [0.0, -0.046, -0.02, -0.422, -0.355, -0.504, -0.042, -0.42, -0.02, -0.042, 0.078, 0.008, 0.008]}}, "in_r²SCAN+rVV10": {"clean_wall_energy_mJ_per_m2": 268, "single_domain": {"lattice_Å": {"a": 5.231, "b": 5.018, "c": 5.043}, "change_of_polarisation_as_the_wall_passes_by_Berry_phases_µC_per_cm2": 136.1}, "deep_in_A": {"a vacancy of O": {"distances_of_the_nearest_counter_ions_from_the_empty_site_Å": [2.3, 2.3, 2.4, 2.41]}, "furthest_move_of_a_host_atom": "O, by 0.38 Å"}, "deep_in_B": {"a vacancy of O": {"distances_of_the_nearest_counter_ions_from_the_empty_site_Å": [2.3, 2.3, 2.4, 2.42]}, "furthest_move_of_a_host_atom": "O, by 0.36 Å"}, "at_the_lowest_of_the_wall's_places": {"a vacancy of O": {"distances_of_the_nearest_counter_ions_from_the_empty_site_Å": [2.28, 2.35, 2.38, 2.4]}, "furthest_move_of_a_host_atom": "O, by 0.67 Å"}}, "from_the_last_filled_level_to_the_first_empty_one_on_the_k-mesh_deep_in_A_deep_in_B_and_at_the_lowest_place_eV": {"about": "The charged sheet bends the bands across this cell, which can narrow these by 1 eV or more, and in a squat cell its images can widen them. So they're neither the crystal's gap nor a lone defect's level.", "r²SCAN+rVV10": [2.34, 2.48, 2.62], "HSE06": [3.27, 3.42, 3.55], "with_the_walls_and_no_defect": {"r²SCAN+rVV10": 4.75, "HSE06": 5.88}}, "structure_in_r²SCAN+rVV10": {"about": "The atoms within 3.9 Å of the defect at the lowest of the wall's places, in Å from it.", "atoms": ["O -0.079 -0.210 -2.203", "O 2.261 -0.041 -0.106", "Hf -1.337 -1.438 -1.164", "O 0.488 -2.237 -0.485", "Hf 1.348 -1.493 1.206", "O -0.183 -0.606 2.289", "Hf 1.339 1.125 -1.616", "O -2.395 0.013 -0.082", "Hf -1.454 1.054 1.587", "O 0.694 1.742 1.741", "O 0.581 2.757 -0.733", "O -2.012 -2.423 0.614", "O -1.680 2.884 0.662", "O -2.026 2.024 -1.994", "O 2.361 -0.239 2.618", "O -2.553 -0.383 -2.695", "O 2.499 -0.341 -2.774", "O -2.672 -0.468 2.609", "O 0.567 1.992 -3.301"]}, "notes_on_the_results": {"doubts": ["At 1 of its places the flat wall was no minimum, and all or part of it moved with no barrier."]}, "run_times": ["r²SCAN+rVV10 relaxation of the unit cell in our DFT code, with starts or steps proposed by the learned potential PET-MAD, and its Berry phases (12 atoms): 73 s on 8 vCPUs (AMD EPYC).", "r²SCAN+rVV10 relaxations and elastic bands of a clean wall in our DFT code, with starts or steps proposed by the learned potential PET-MAD (96 atoms): 1,931 s on 8 vCPUs (AMD EPYC).", "r²SCAN+rVV10 single points in our DFT code, with a search for lower electronic states (96 atoms): 954 s on 8 vCPUs (AMD EPYC).", "r²SCAN+rVV10 relaxations and elastic bands of the clean wall in the defect's cell, in our DFT code, with starts or steps proposed by the learned potential PET-MAD (192 atoms): 2,864 s on 32 vCPUs (AMD EPYC).", "r²SCAN+rVV10 relaxations of the defect with the wall at one place, in our DFT code, with starts or steps proposed by the learned potential PET-MAD, 8 runs (191 atoms): 511 to 1,161 s each on 16 vCPUs (AMD EPYC, Intel Xeon).", "r²SCAN+rVV10 relaxations in our DFT code, where the defect's forms at the wall's places differed, from each other's: 6 s on 16 vCPUs (AMD EPYC).", "a search by the learned potential PET-MAD for forms of the defect with one anion moved far, and r²SCAN+rVV10 relaxations in our DFT code of any low ones, 8 runs (191 atoms): 159 to 972 s each on 16 vCPUs (AMD EPYC, Intel Xeon).", "r²SCAN+rVV10 elastic bands of one step of the wall, in our DFT code, with starts or steps proposed by the learned potential PET-MAD, 5 runs (191 atoms): 1,307 to 2,362 s each on 16 vCPUs (AMD EPYC).", "r²SCAN+rVV10 single points in our DFT code, with a search for lower electronic states, 2 runs (191 to 192 atoms): 1,357 to 3,003 s each on 16 vCPUs (AMD EPYC).", "r²SCAN relaxation of the unit cell in our DFT code, with starts or steps proposed by the learned potential PET-MAD, and its Berry phases (12 atoms): 61 s on 8 vCPUs (AMD EPYC).", "r²SCAN single points in our DFT code, with a search for lower electronic states, 2 runs (191 to 192 atoms): 1,471 to 4,229 s each on 16 vCPUs (AMD EPYC, Intel Xeon).", "PBEsol relaxation of the unit cell in our DFT code, with starts or steps proposed by the learned potential PET-MAD, and its Berry phases (12 atoms): 63 s on 8 vCPUs (AMD EPYC).", "PBEsol single points in our DFT code, with a search for lower electronic states, 2 runs (191 to 192 atoms): 311 to 1,317 s each on 16 vCPUs (AMD EPYC, Intel Xeon).", "LDA relaxation of the unit cell in our DFT code, with starts or steps proposed by the learned potential PET-MAD, and its Berry phases (12 atoms): 55 s on 8 vCPUs (AMD EPYC).", "LDA single points in our DFT code, with a search for lower electronic states, 2 runs (191 to 192 atoms): 309 to 703 s each on 16 vCPUs (AMD EPYC).", "HSE06 relaxation of the unit cell in our DFT code, with starts or steps proposed by the learned potential PET-MAD (12 atoms): 63 s on 8 vCPUs (AMD EPYC).", "HSE06 single points in our DFT code, with a search for lower electronic states (192 atoms): 183 s on one H200.", "HSE06 single points in our DFT code, with a search for lower electronic states (191 atoms): 350 s on one H100."]}